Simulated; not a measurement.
{"formula": "SnSb11", "space_group": "P3m1", "property": "optical response and colour of a metal", "method": {"name": "r²SCAN+rVV10", "program": "dft", "known_error": "In our tests on 21 metals, its reflectance near 633 nm missed the measured one by 4 percentage points in the median, but by 19 to 28 in copper, TiN and AuAl₂, and in an earlier test by 38 in VN."}, "notes": ["The spectrum is that of independent particles, without local fields or spin–orbit coupling. The free electrons' damping isn't calculated, but taken as 0.1 eV. The transitions between bands are smeared by 0.1 eV, and their lifetimes, which would smooth peaks and dips, are left out.", "A reflectance is a flat surface's at normal incidence, and the colour is that of its mirror reflection in daylight. They and ε are means over polarisations. The film is free-standing and has that mean ε, and the sunlight is AM1.5G. The sphere is far smaller than the wavelength, and a value for a range is a mean over photon energy.", "Local fields would change ε most for light polarised perpendicular to its layers.", "The lowest plasmon is taken as the first energy at which ε₁ rises through zero with an ε₂ under 2, or under 5 if that zero is sharp. The strongest peak of energy loss can lie far higher. Over 8 eV ε₁ often grazes zero, so the plasmon can be many eV wide, and another zero could have counted. Its energy hasn't been tested against measurement."], "values": {"unscreened_plasma_energy_of_free_electrons_eV": 3.06, "least_unscreened_plasma_energy_over_polarisations_eV": 2.69, "polarisation_of_plasmon_and_onset": "across c", "lowest_plasmon_eV": 15.34, "interband_onset_eV": null, "reflectance_percent": {"450 nm": 77, "550 nm": 77, "633 nm": 73, "650 nm": 72}, "permittivity_at_633_nm": {"ε1": -14, "ε2": 51}, "interband_ε2": {"0.5 eV": 72, "0.75 eV": 34, "1 eV": 58, "1.25 eV": 65, "1.5 eV": 63, "2 eV": 51, "3 eV": 12, "5 eV": 4.9}, "plasmonic_quality_−ε1/ε2_at_633_nm": 0.26, "colour_CIELAB": {"L*": 90, "a*": -2, "b*": 0, "C*": 2}, "sunlight_absorbed_by_an_opaque_piece_percent": 29, "daylight_through_a_10_nm_film_percent": 8, "width_of_hyperbolic_range_eV": 0.0, "absorption_of_a_small_sphere_in_water_um2_per_um3": {"400 to 700 nm": 7.4, "700 to 1350 nm": 2.0}, "mean_interband_ε2_from_800_to_2500_nm": 55}, "structure": {"cell": {"a": 4.291, "c": 22.891}, "sites": [["Sn", "1a", 0, 0, 0], ["Sb", "1a", 0, 0, 0.2324], ["Sb", "1a", 0, 0, 0.5006], ["Sb", "1a", 0, 0, 0.7346], ["Sb", "1b", "1/3", "2/3", 0.064], ["Sb", "1b", "1/3", "2/3", 0.3334], ["Sb", "1b", "1/3", "2/3", 0.5678], ["Sb", "1b", "1/3", "2/3", 0.8342], ["Sb", "1c", "2/3", "1/3", 0.1648], ["Sb", "1c", "2/3", "1/3", 0.4007], ["Sb", "1c", "2/3", "1/3", 0.6673], ["Sb", "1c", "2/3", "1/3", 0.9023]], "relaxed_in": "r²SCAN+rVV10", "starting_structure": "a guess, made by putting other elements into another crystal's structure, and relaxing or resizing it with learned potentials"}, "ground_state": {"method": "r²SCAN+rVV10", "program": "dft", "energy_above_hull_meV_per_atom": 6, "magnetic_order": "none"}, "notes_on_the_results": {"notes": ["The free electrons' plasma energy is 3.06 eV (3.2 across c and 2.7 along c). The plasmon is given for light polarised across c, where the crystal conducts best. That polarisation's ε₁ first rises through zero at 0.67 eV, but with an ε₂ of 49 that is too damped to count as a plasmon. The lowest zero that is sharp, or has little loss, is the plasmon at 15.34 eV.", "Up to 8 eV, the mean ε₂ of the transitions between bands has local peaks of 66 at 1.3 eV and 6.6 at 5.5 eV. For light polarised across c, the ε₂ of the transitions between bands is already over 1 at 0.3 eV, the lowest energy that is looked at, so no onset is given. A clear window, in which it stays under 1 just above the plasmon, is looked for only where the plasmon lies under 5 eV.", "At 633 nm, by axis, ε is −21 + 44i across c and 1.4 + 65i along c. Depending on the polarisation, it reflects 74% across c and 70% along c, a contrast of 4 points.", "Between 0.5 and 5 eV, a small sphere of it in water absorbs with its most prominent peak at 4.72 eV, where its cross-section for each volume is 118 μm² per μm³ and ε is −3.8 + 3.7i for the polarisation that absorbs most. The sphere's plasmon needs ε₁ near −3.5 and a small ε₂.", "From 1.38 eV to 1.96 eV, ε₁ is negative for one polarisation and positive for another, and that is the widest of several such stretches. But to count as hyperbolic it has to be larger in size than ε₂ in both, and no such range is 0.05 eV wide. Within that stretch it comes nearest at 1.67 eV, where ε is −15 + 54i across c and 16 + 58i along c."]}, "run_times": {"this_property": ["r²SCAN+rVV10 single point with independent-particle optics (12 atoms, 200 k-points, 189 bands, k·p interpolation between the k-points): 73 s on 16 vCPUs (AMD EPYC)."]}}